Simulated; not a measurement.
{"formula": "CuGaS2", "space_group": "I-42d", "property": "point defect", "of": {"defect": "S vacancy"}, "method": {"name": "r²SCAN supercell at one k-point, searched from several starting structures in PBEsol, corrected for its size, and set against HSE06's band edges", "program": "VASP 6.6.1, with our DFT code for the band edges and the permittivity, and pydefect 0.10.1 for the correction", "known_error": "Seven anion vacancies' levels were 0.6 eV from measured ones on average; formation energies were 0.5 eV off for Schottky and Frenkel pairs, nearly all in halides, and a like calculation of neutral oxygen vacancies was 0.8 eV off."}, "notes": ["Charges from +2 to −2 were calculated, in a supercell of 48 atoms whose images lie 9.9 Å apart. There, at one mean-value k-point, away from Γ, VASP relaxed twelve defect structures with PBEsol, and then, with r²SCAN, the best at each charge that the defect held. A relaxation stops, often at its first step in the second functional, once it is predicted to gain under 4 meV more in the first or 8 meV in the second, and that gain is counted. One that runs out of steps may have up to 50 meV left. The size correction (after Kumagai and Oba) uses a static permittivity of 9.5 to 10.2 by axis.", "The remaining notes are on the crystal's structure and ground state.", "r²SCAN puts Cu's and Ag's filled d levels too high, so such a compound's gap is typically 0.6 to 1.1 eV too narrow, and can close."], "caution": "Some of these results are doubtful; see the notes after them.", "values": {"host_band_gap_eV": 2.15, "stable_charges": [0, -1, -2], "transition_levels": [{"charges": "0/-1", "above_valence_band_eV": 1.68, "below_conduction_band_eV": 0.47}, {"charges": "-1/-2", "above_valence_band_eV": 1.94, "below_conduction_band_eV": 0.21}], "formation_energy_with_fermi_level_at_valence_band_top_eV": {"0": 1.6, "-1": 3.27, "-2": 5.21}, "formation_energy_with_fermi_level_in_mid_gap_eV": 1.6, "growth_for_these_energies": {"favours_the_defect": "most", "chemical_potentials_from_elements_at_0_K_eV": {"S": -1.25}, "in_equilibrium_with": ["solid Cu₃Ga from the Materials Project", "solid GaS from the Materials Project"]}, "opposite_growth": {"chemical_potentials_from_elements_at_0_K_eV": {"S": 0.0}, "in_equilibrium_with": ["elemental S"], "adds_to_formation_energy_eV": 1.25}, "unpaired_electrons": {"0": 0, "-1": 1, "-2": 0}, "capture_of_a_carrier": {"charge_before": -1, "captures": "hole", "zero_phonon_line_eV": 1.68, "relaxation_energy_eV": 0.44, "mean_phonon_energy_meV": 16, "huang_rhys_factor": null, "classical_barrier_to_nonradiative_capture_eV": 0.88, "emission_peak_if_radiative_eV": 1.24, "emission_width_at_300_K_eV": 0.36}}, "structure": {"cell": {"a": 5.319, "c": 10.511}, "sites": [["Cu", "4a", 0, 0, 0], ["Ga", "4b", 0, 0, 0.5], ["S", "8d", 0.25, 0.25, 0.125]], "relaxed_in": "r²SCAN", "starting_structure": "a measured one from the Crystallography Open Database"}, "ground_state": {"method": "r²SCAN", "program": "our DFT code", "energy_above_hull_meV_per_atom": 0, "magnetic_order": "none"}, "notes_on_the_results": {"notes": ["Aligned by the mean electrostatic potential, HSE06's valence-band top lies 0.71 eV below r²SCAN's, and its conduction-band bottom 0.18 eV above r²SCAN's, whose gap is 1.25 eV with the supercell's settings. Unless it is said below, a deep level stays put while those edges move, so its depth changes by that edge's shift.", "At a charge of 0, its 2 nearest Cu (at first 2.29 Å away) move about 0.5 Å outwards, and its 2 nearest Ga (at first 2.29 Å away) move about 0.4 Å inwards. At a charge of −1, with one unpaired electron and 60% of the atoms' spin on two Ga, two Cu and one S, its 2 nearest Cu (at first 2.29 Å away) move about 0.75 Å inwards, and its 2 nearest Ga (at first 2.29 Å away) move about 0.4 Å inwards. At a charge of −2, its 2 nearest Cu (at first 2.29 Å away) move by 0.6 to 0.9 Å inwards, and its 2 nearest Ga (at first 2.29 Å away) move about 0.4 Å inwards.", "At a charge of −1 the defect can capture a hole from the valence-band top, which frees 1.68 eV. The atoms then move, by 16.6 amu^½ Å in mass-weighted distance, and give 0.44 eV to phonons, so the emission peaks at 1.24 eV. Of that relaxation, 0.06 eV is the correction for the cell's size, mostly for the ions' polarisation beyond it. The motion and its forces are only those within the cell. By the forces that set off that motion, the phonons' mean energy is 16 meV, and so the Huang–Rhys factor is 27. That makes the band 0.20 eV wide at half its height in the cold, and 0.36 eV at 300 K. The two states' parabolas cross 0.88 eV up, which is the classical barrier to capture without light. Any error in HSE06's gap passes into these energies. Stiff modes rule the phonons' mean energy, and far softer ones the atoms' motion, so that Huang–Rhys factor can't be trusted. In our tests in GaN, this method's emission peaks were 0.15 to 0.9 eV too low.", "That near the conduction-band bottom, and at so high a charge, (−1/−2) may not lie in the gap at all, given the error of the correction for the cell's size."]}, "run_times": {"this_property": ["Our DFT code, r²SCAN single point (8 atoms, 75 k-points): 6 s on 4 vCPUs (AMD EPYC).", "Our DFT code, HSE06 single point (8 atoms, 5×5×5 k-mesh): 29 s on 16 vCPUs (AMD EPYC).", "Our DFT code, r²SCAN single point with band energies (8 atoms, 147 k-points, bands at 4 k-points): 5 s on 4 vCPUs (AMD EPYC).", "Our DFT code, r²SCAN DFPT Γ-point phonons, permittivity and Born charges with their ground state (8 atoms, 147 k-points, 147-point k-mesh for the density and further k-points of its own for the field's response): 31 s on 16 vCPUs (AMD EPYC).", "pydefect, finite-size charge corrections, 12 runs: 2 s each on 4 vCPUs (AMD EPYC), summing to 24 s.", "Its runs, timed or not, include those on the perfect crystal, and any on an element, but not those behind its hull of competing phases."]}}